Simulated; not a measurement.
{"formula": "Sc2Co", "space_group": "I4/mcm", "property": "Bader charges", "method": {"name": "r²SCAN, with Bader's analysis of the density", "program": "our DFT code", "known_error": "In our tests on over 100 crystals, our DFT code's and VASP's mean charges of an element differed by 0.01 e in the median, and by about 0.3 e at most, in perchlorates, where our DFT code's match a calculation with all the electrons."}, "notes": ["A Bader charge is not an oxidation state: in a salt it's usually smaller, and in an alloy it also counts how the atoms share the space.", "Our own script averages the atoms' charges, and gives any maximum of the density on a bond between two like atoms of a non-metal or metalloid to those atoms.", "Electrons between the atoms, as in an electride, count as an atom's unless the density has a maximum there.", "The remaining notes are on the crystal's structure and ground state.", "r²SCAN puts the magnetic metals Cr, Fe and Co too low in energy beside many of their compounds, so one that has been made can seem unstable, most of all where that element is among its competing phases.", "r²SCAN can give a metal moments that are too large, or that the real one lacks, and can choose the wrong order."], "caution": "The crystal's structure or ground state is in some doubt; see the notes after the results.", "values": {"mean_charges_e": {"Sc": 1.19, "Co": -2.38}, "mean_basin_volumes_Å3": {"Sc": 14.2, "Co": 27.8}}, "structure": {"cell": {"a": 6.324, "c": 5.623}, "sites": [["Sc", "8h", 0.1799, 0.6799, 0], ["Co", "4a", 0, 0, 0.25]], "relaxed_in": "r²SCAN", "starting_structure": "a measured one from the Crystallography Open Database"}, "ground_state": {"method": "r²SCAN", "program": "our DFT code", "energy_above_hull_meV_per_atom": 63, "magnetic_order": "antiferromagnetic"}, "notes_on_the_results": {"notes": ["The remaining notes are on the crystal's structure and ground state.", "Learned potentials relaxed some other structures of this formula and put them higher, and DFT didn't calculate them, so one may still be lower."]}, "run_times": {"this_property": ["Our DFT code, r²SCAN single point with Bader charges (12 atoms, 384 k-points, spin-polarised): 33 s on 16 vCPUs (AMD EPYC)."]}}